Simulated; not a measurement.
{"formula": "Ca4GaN", "space_group": "Cmcm", "property": "relaxed structure and formation energy", "method": {"name": "r²SCAN+rVV10", "program": "dft", "known_error": "On layered crystals in our tests, it missed measured formation enthalpies by 0.08 eV per atom and volumes by 1.9% on average. Its competing phases and elements may have used any of our builds. Put on one zero, their energies agreed within 0.13 meV per atom in nine of ten, but about one magnetic run in fifty ended in another state."}, "notes": ["A learned potential took the relaxation's first steps, and DFT finished it. No distortion of lower symmetry was looked for, except any that an order of spins or orbitals brings, so the crystal may be unstable against one.", "The hull is built from a list of measured and predicted phases of these elements, in the same method. Most of those were relaxed by a learned potential and then loosely by DFT, which in a few left the potential's cell as it was.", "The states at the Fermi level are averaged over about 0.1 eV.", "A label such as Ca1 counts that element's sites, in the structure's order.", "The formation energy is relative to fcc Ca, α-Ga and N₂ molecules.", "Our list of phases has no other structure of this formula, so none was compared.", "r²SCAN+rVV10 can give a metal moments that are too large, or that the real one lacks, and can choose the wrong order."], "caution": "Some of these results are doubtful; see the notes after them.", "structure": {"cell": {"a": 4.869, "b": 18.105, "c": 6.933}, "sites": [["Ca", "4a", 0, 0, 0], ["Ca", "4c", 0, 0.4149, 0.25], ["Ca", "8f", 0, 0.1788, 0.5033], ["Ga", "4c", 0, 0.6101, 0.25], ["N", "4c", 0, 0.9065, 0.25]], "relaxed_in": "r²SCAN+rVV10", "before_relaxation": {"source": "a calculated one from the Alexandria database", "space_group": "Cmcm", "cell": {"a": 4.959, "b": 18.228, "c": 6.973}, "sites": [["Ca", "4a", 0, 0, 0], ["Ca", "4c", 0, 0.4139, 0.25], ["Ca", "8f", 0, 0.179, 0.503], ["Ga", "4c", 0, 0.6136, 0.25], ["N", "4c", 0, 0.9062, 0.25]]}}, "values": {"formation_energy_eV_per_atom": -0.639, "energy_above_hull_meV_per_atom": 31, "cohesive_energy_eV_per_atom": 3.42, "band_gap_eV": 0.0, "states_at_fermi_level_per_eV_per_atom": 0.4, "unenhanced_sommerfeld_coefficient_mJ_per_K2_per_mol_of_atoms": 0.95, "density_g_per_cm3": 2.65, "volume_Å3_per_atom": 25.47, "magnetic_order": "ferromagnetic", "kind_of_order_is_decided_in_this_method": false, "net_moment_μB_per_formula_unit": 0.23, "dimensions_of_bonding": 2, "is_polar": false, "nearest_neighbours_Å": {"Ca–N": 2.3, "Ca–Ga": 3.25}, "neighbours": {"Ca1": "2 N at 2.42 Å (180° apart), 8 Ca (2 at 3.24, 4 at 3.36 and 2 at 3.47 Å) and 4 Ga at 3.59 Å", "Ca2": "2 N at 2.44 Å (173° apart), 8 Ca (4 at 3.36 and 4 at 3.43 Å) and 3 Ga (2 at 3.50 and 1 at 3.53 Å)", "Ca3": "1 N at 2.30 Å, 1 Ca at 3.24 Å and 2 Ga at 3.25 Å", "Ga": "11 Ca at 3.25 to 3.59 Å", "N": "6 Ca (2 at 2.30, 2 at 2.42 and 2 at 2.44 Å) [NCa₆ octahedron, angles 86 to 96°]"}, "lowest_mixture_of_other_formulas": [{"formula": "Ca2N", "space_group": "R-3m", "share_of_atoms": 0.469, "formation_energy_eV_per_atom": -0.931, "structure_is_from": "the Materials Project"}, {"formula": "Ca28Ga11", "space_group": "Imm2", "share_of_atoms": 0.406, "formation_energy_eV_per_atom": -0.363, "structure_is_from": "the Materials Project"}, {"formula": "Ca6Ga5N", "space_group": "R-3c", "share_of_atoms": 0.125, "formation_energy_eV_per_atom": -0.684, "structure_is_by_analogy": true}], "energy_above_that_mixture_meV_per_atom": 31}, "notes_on_the_results": {"notes": ["The strongest bonds, judged by their lengths, form layers, and the shortest contact between those is Ca–Ca at 3.55 Å.", "The relaxed crystal is itself among the listed phases, one from Alexandria.", "The magnetic order is undecided, since no order with opposed spins was tried.", "The Ca–Ca contact of 3.55 Å isn't counted as a bond, but is at most 5% longer than the bonds in Ca metal, so the crystal's bonding may well be three-dimensional after all."]}, "run_times": {"relaxation_and_ground_state": ["The learned potential PET-MAD, first guess at the structure, which DFT may not use (12 atoms): 11 s on 4 vCPUs (AMD EPYC).", "r²SCAN+rVV10 single point, 5 runs (12 atoms): from 8 s (135 k-points, light settings) to 63 s (320 k-points, spin-polarised) on 4 vCPUs (Intel Xeon), summing to 2.8 min.", "r²SCAN+rVV10 single point (12 atoms, 320 k-points): 11 s on 16 vCPUs (AMD EPYC).", "r²SCAN+rVV10 relaxation, 2 runs (12 atoms, 7 steps): 16 s (120 k-points) and 26 s (144 k-points, spin-polarised) on 16 vCPUs (AMD EPYC).", "r²SCAN+rVV10 single point with band energies (12 atoms, 320 k-points, bands at 152 k-points, spin-polarised): 44 s on 16 vCPUs (AMD EPYC).", "Together these used 38 vCPU-minutes."]}}